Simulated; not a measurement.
{"formula": "Cu2Al2TeSe3", "space_group": "C2", "property": "refractive index and optical absorption", "method": {"name": "r²SCAN by independent particles, moved to HSE06's gap, without excitons, local fields, phonons or spin–orbit coupling", "program": "dft", "known_error": "In our tests on 54 crystals with direct gaps over 1.2 eV, it missed the refractive index measured below the gap by 3% on average, while Abbe numbers were about a quarter too high, and absorption near the edge was often only half the measured."}, "notes": ["If p, d or f levels of Te form a band edge, spin–orbit coupling mixes them, which can shrink the spread between polarisations.", "The onsets share the error of HSE06's gap. In our tests on 80 compounds of Cu or Ag, HSE06 missed the measured gap by 0.35 eV on average, and was usually too narrow.", "The remaining notes are on the crystal's structure and ground state.", "r²SCAN puts Cu's and Ag's filled d levels too high, so such a compound's gap is typically 0.6 to 1.1 eV too narrow, and can close."], "caution": "Some of these results are doubtful; see the notes after them.", "structure": {"cell": {"a": 12.588, "b": 5.706, "c": 5.711, "beta": 116.32}, "sites": [["Cu", "4c", 0.131, 0, 0.8682], ["Al", "4c", 0.1294, 0.5246, 0.3908], ["Te", "2a", 0, 0.2562, 0], ["Se", "2b", 0, 0.7639, 0.5], ["Se", "4c", 0.2499, 0.2649, 0.746]], "relaxed_in": "r²SCAN", "starting_structure": "a calculated one from the Open Quantum Materials Database"}, "values": {"refractive_index_at_long_wavelengths": 2.61, "electronic_permittivity": 6.82, "refractive_index_at_589_nm": 2.87, "refractive_index_at_589_nm_by_polarisation": {"at 16° from c": 2.84, "along b": 2.86, "at 43° from a": 2.91}, "birefringence_at_long_wavelengths": 0.01, "birefringence_at_589_nm": 0.069, "abbe_number": null, "onset_of_direct_absorption_at_1_per_μm_eV": 2.23, "onset_above_band_gap_eV": 0.14, "onset_of_direct_absorption_at_10_per_μm_eV": 3.31, "direct_absorption_at_589_nm_per_μm": 0.22, "efficiency_of_an_ideal_solar_cell_0.5_μm_thick_by_direct_absorption_percent": 17.0}, "ground_state": {"method": "r²SCAN", "program": "dft", "energy_above_hull_meV_per_atom": 16, "magnetic_order": "none"}, "notes_on_the_results": {"notes": ["Every transition is moved up by 0.71 eV, which makes the least direct gap 2.09 eV, as in HSE06. That is also its band gap.", "The transition across r²SCAN's least direct gap, at Γ, is allowed: its Kane energy 2|p|²/m is 1.79 eV, as a mean over polarisations. Another strong transition lies only 0.11 eV higher, and isn't counted.", "Some polarisation reaches 1 per μm at 2.12 eV, and at 2.30 eV all of them do, a spread of 0.18 eV. The first polarisation lies at 42° from a and the last at 15° from c, 89° apart.", "Up to 9 eV, the mean ε₂, smoothed, has peaks of 9.1 at 4.9 eV and 12 at 7.0 eV.", "Light of 589 nm lies above the direct gap, so the index there is the real part of a complex one, which we haven't tested and which can change fast with the wavelength. The mean index rises by 0.1720 from 656 to 486 nm, for an Abbe number of 10.9, which doesn't count, since the crystal absorbs at or near those wavelengths.", "Sunlight (AM1.5G) offers 12.7 mA/cm² above the band gap of 2.09 eV, of which a film 500 nm thick on a mirror, with no reflection at its front, absorbs 10.4. With only the radiative loss of a perfect absorber with that gap, a film's efficiency would be 17.0%.", "Spin–orbit coupling, which is left out, narrows the least direct gap by 0.09 eV, and may move the onsets by as much."]}, "run_times": {"this_property": ["HSE06 single point with band energies (8 atoms, 75 k-points, bands at 2 k-points): 75 s on 16 vCPUs (AMD EPYC).", "r²SCAN single point with independent-particle optics, 2 runs (8 atoms, 96 k-points): 20 s (1 k-point for the optics, 13 empty bands) and 5.3 min (35 empty bands) on 4 vCPUs (AMD EPYC).", "Together these used 43 vCPU-minutes."]}}